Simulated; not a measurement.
{"formula": "Sc3AgO", "space_group": "I4/mcm", "property": "Bader charges", "method": {"name": "r²SCAN, with Bader's analysis of the density", "program": "our DFT code", "known_error": "In our tests on over 100 crystals, our DFT code's and VASP's mean charges of an element differed by 0.01 e in the median, and by about 0.3 e at most, in perchlorates, where our DFT code's match a calculation with all the electrons."}, "notes": ["A Bader charge is not an oxidation state: in a salt it's usually smaller, and in an alloy it also counts how the atoms share the space.", "Our own script averages the atoms' charges, and gives any maximum of the density on a bond between two like atoms of a non-metal or metalloid to those atoms.", "Electrons between the atoms, as in an electride, count as an atom's unless the density has a maximum there.", "The remaining notes are on the crystal's structure and ground state.", "r²SCAN puts Cu's and Ag's filled d levels too high, so such a compound's gap is typically 0.6 to 1.1 eV too narrow, and can close."], "structure": {"cell": {"a": 6.155, "c": 8.913}, "sites": [["Sc", "4a", 0, 0, 0.25], ["Sc", "8h", 0.1998, 0.6998, 0], ["Ag", "4b", 0, 0.5, 0.25], ["O", "4c", 0, 0, 0]], "relaxed_in": "r²SCAN", "starting_structure": "a calculated one from the Open Quantum Materials Database"}, "values": {"mean_charges_e": {"Sc": 1.44, "Ag": -2.74, "O": -1.58}, "mean_basin_volumes_Å3": {"Sc": 12.2, "Ag": 35.6, "O": 12.3}}, "ground_state": {"method": "r²SCAN", "program": "our DFT code", "energy_above_hull_meV_per_atom": 0, "magnetic_order": "none"}, "run_times": {"this_property": ["Our DFT code, r²SCAN single point with Bader charges (10 atoms, 8×8×8 k-mesh): 23 s on 4 vCPUs (AMD EPYC)."]}}